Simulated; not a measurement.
{"formula": "MgZn2CrN4", "space_group": "Pmn2_1", "property": "band gap under pressure", "method": {"name": "r²SCAN, from cells of slightly less and more volume with the shape and atoms relaxed, at 0 K", "program": "dft", "known_error": "In our tests of r²SCAN on nine mostly stiff crystals without moments, the gap's dE/d ln V was on average 1.0 eV from the measured one and its dE/dP 7 meV per GPa, though a soft crystal's error per GPa can be many times that."}, "notes": ["The remaining notes are on the crystal's structure and ground state.", "The gap in r²SCAN is typically 20 to 30% too narrow, by our tests."], "caution": "Some of these results are doubtful; see the notes after them.", "structure": {"cell": {"a": 6.428, "b": 5.511, "c": 5.2}, "sites": [["Mg", "2a", 0, 0.1554, 0], ["Zn", "4b", 0.2466, 0.3306, 0.4927], ["Cr", "2a", 0, 0.8231, 0.4938], ["N", "2a", 0, 0.1247, 0.5963], ["N", "2a", 0, 0.8127, 0.1623], ["N", "4b", 0.223, 0.6769, 0.6069]], "relaxed_in": "r²SCAN", "starting_structure": "a calculated one from the Alexandria database"}, "values": {"gap_slope_with_pressure_meV_per_GPa": 3.5, "gap_slope_with_log_volume_eV": -0.55, "least_direct_gap_slope_with_log_volume_eV": -1.5, "hydrostatic_bulk_modulus_GPa": 157}, "ground_state": {"method": "r²SCAN", "program": "dft", "energy_above_hull_meV_per_atom": 0, "band_gap_eV": 1.4, "magnetic_order": "none"}, "notes_on_the_results": {"notes": ["With 2% less and more volume (steps of 0.02 in ln V), and the shape and atoms relaxed, the pressure changes by +3.29 and −3.01 GPa, which is a bulk modulus of 157 GPa. Each 1% of volume changes a by 0.34%, b by 0.34% and c by 0.32%.", "The r²SCAN gap changes by +11 meV when squeezed and by −11 meV when stretched, so dE/d ln V is −0.55 eV and dE/dP is 3.5 meV per GPa.", "The least direct gap changes by +30 meV when squeezed and by −30 meV when stretched, so its dE/d ln V is −1.50 eV and its dE/dP is 9.5 meV per GPa.", "A slope of under 1 eV in the volume is within the method's error, so even its sign is unsure."]}, "run_times": {"this_property": ["r²SCAN relaxation in a fixed cell, 6 runs (16 atoms, 200 k-points): from 14 s (2 steps) to 30 s (5 steps) on 16 vCPUs, summing to 2.1 min.", "r²SCAN single point with band energies, 3 runs (16 atoms, bands at 45 k-points): from 18 s (48 k-points) to 22 s (54 k-points) on 4 vCPUs (AMD EPYC), summing to 59 s.", "Together these used 38 vCPU-minutes."]}}